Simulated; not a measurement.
{"title": "SiCl₂ leaving (*Si)₂(*SiCl)SiCl, with its neighbour's Cl, on bare Si(100), with buckled dimers (p(2×2)) (after 1 Cl₂)", "sort": "elimination of a divalent product", "process": "chemical etching, by neutral molecules or atoms in a vacuum, with no ions, light or solvent", "equation": "(*Si)₂(*SiCl)SiCl → the surface without it + SiCl₂(g)", "notation": "A star marks an atom that is bound to the rest of the solid, a dot a dangling bond, and (g) one molecule or atom in the gas.", "surface": "bare Si(100), with buckled dimers (p(2×2)). The surface had already been through *Si + *Si + Cl₂(g) → *Si–Cl + *Si–Cl. Each earlier step gave the lowest such product that a search found, whatever its barrier.", "series": [{"series": "A surface atom takes its neighbour's end group and leaves with two (the earlier steps: 1 × Cl₂; the group that moves: Cl)", "what_changes": "the surface and its site", "here": "bare Si(100), with buckled dimers (p(2×2)); Si"}, {"series": "A surface atom takes its neighbour's end group and leaves with two (the surface: bare Si(100), with buckled dimers (p(2×2)); the earlier steps: 1 × X₂; the group that moves: X; the atom: Si)", "what_changes": "the halogen X", "here": "Cl"}], "method": {"slab": "The slab was cut from the bulk crystal, with 7 atomic layers and an H-capped back. The lowest 2 layers and their H are held. For this record DFT relaxed all but the 32 held atoms of the slab's 74 (Si₅₆H₁₆Cl₂), in a periodic cell of 10.87 by 10.87 Å at 90° (1.18 nm²) that is 25 Å high.", "dft": "Plane-wave PAW DFT, with a cutoff of 510 eV (around which the plane waves fade out), a 2×2 mesh of k-points shifted from Γ by 0.5 and 0.5 of a step, Gaussian smearing of 0.01 eV and a dipole correction. Each gas is one molecule in a box, at the same cutoff. Structures were converged on r²SCAN+rVV10's own forces, to 0.03 eV/Å unless a doubt says otherwise, by our optimiser, in which a learned potential only chooses the next point. Each energy is then a single point with a search for lower electronic states, magnetic ones included. The values in HSE06-D3(BJ), rev-vdW-DF2 and RPBE are such single points on r²SCAN+rVV10's structures, and not those methods' own minima or saddles. RPBE has no dispersion term, so can put a state that dispersion binds, as it does a large adsorbed molecule, far too high.", "search": "Paths were searched with the potential PET-MAD (PET-MAD-S 1.6, learned from r²SCAN without spin), with D3(BJ) added. From 3 choices of reacting atoms it relaxed 106 poses with the bonds half made, tried to climb from 15 of them to saddles, and drove the bonds from 10 other starts, and found 10 paths, repeats included. The choices were of these sorts: directly; with the two other neighbours drawn together; with the giver drawn towards the vacancy. One of the lowest paths was then tried in DFT. Each saddle has a negative curvature in DFT, and was followed down on both sides. A lower path, or another reaction altogether, may exist. Beside those counts, a second search from 32 new starts, with another learned potential, offered DFT no further path. The lowest product was also sought by a second search, from new starts.", "zero_point_terms": "They are harmonic, from the vibrations of 15 atoms at and around the reacting bonds, with all the others held.", "warnings": "The optimiser's points go through the program's interface for dynamics, which can warn of a trajectory's energy whenever the search jumps to an unrelated structure. A real change of electronic state at a given structure shows against its single point, and is then listed as a doubt."}, "known_errors": ["Against seven measured activation energies of eliminations from silanes, halodisilanes and germanes in the gas, r²SCAN+rVV10 with zero-point terms was off by 0.18 eV on average (8%), and missed our mark on the changes between like reactions (0.28 eV off, or about 100% of their mean size). On those molecules ωB97M-V (7%) and CCSD(T) (5%) met our marks. Taking SiF₂, SiCl₂, GeCl₂ or GeBr₂ out of a whole dimer on a perfect (100) terrace needed about twice the energy that their measured desorption temperatures imply (2.1 eV or 93% more, for an assumed prefactor of 10¹⁴ per second), which missed our mark, so a real face probably loses them by another route.", "In a random 44 steps with a whole barrier, a harder search from another seed moved that by a mean 0.04 eV (3%), and lowered no highest saddle by over 0.05 eV, but in two it found only a barrier 0.3 or 0.5 eV (5 or 48%) higher. Of eight with a partial or stray path, it lowered one by 1.05 eV (75% of those barriers' mean). Of 11 with no barrier, it gave a saddle in one. ", "Energies are electronic ones, extrapolated to no smearing, with no zero-point, thermal or entropy terms and no spin–orbit coupling. They hold for this slab and coverage, and the slab's size wasn't varied for this case.", "A surface that earlier steps prepared may not be in its lowest form. "], "doubts": ["This takes an atom from a perfect terrace, and leaves its neighbour stranded beside the vacancy. On a real face that neighbour can move away, and atoms at steps and defects can leave first, which weren't calculated.", "The p(2×2) buckling stands in for the real face's closely related c(4×2)."], "reacting_bonds": {"mechanism_searched": "The reacting Si atom takes Cl from a neighbour to which it's bonded, and parts from all three of its neighbours. It may rest on others before it desorbs.", "site_and_mechanism": "with the two other neighbours drawn together", "bonds_to_form": ["Si50–Cl74"], "bonds_to_break": ["Si53–Cl74", "Si50–Si41", "Si50–Si42", "Si50–Si53"], "pairs_that_the_search_drew_together": ["Si41–Si42"]}, "outcome": "Two saddles were found on the path. The step's largest rise is from the surface before the step to the products apart. The group first moves to another site (Si49–Si50 and Si50–Si52 formed), so the saddles are those of that move, and not of its leaving.", "values": [{"quantity": "barrier, for a move to another site", "definition": "The energy of saddle 2 less that of the surface before the step. It's the path's largest rise from a minimum to a later saddle.", "eV": {"r²SCAN+rVV10": 3.48, "HSE06-D3(BJ)": 3.83, "rev-vdW-DF2": 3.12, "RPBE": 3.03}, "agreement": "The slab's 3 methods with dispersion span 0.71 eV, or 20% of r²SCAN+rVV10's value.", "zero_point_term_to_add_eV": {"r²SCAN+rVV10": -0.08}}, {"quantity": "reverse barrier, for a move to another site", "definition": "The energy of saddle 2 less that of the path's end. It's the largest such rise on the way back from the path's end.", "eV": {"r²SCAN+rVV10": 0.85, "HSE06-D3(BJ)": 0.89, "rev-vdW-DF2": 0.72, "RPBE": 0.72}, "agreement": "The slab's 3 methods with dispersion span 0.17 eV, or 20% of r²SCAN+rVV10's value.", "zero_point_term_to_add_eV": {"r²SCAN+rVV10": -0.01}}, {"quantity": "largest rise", "definition": "Each method's own largest rise from one state to a later one, between the reactants and the products, among the states that it calculated. In r²SCAN+rVV10 it's from the surface before the step to the products apart.", "eV": {"r²SCAN+rVV10": 5.37, "HSE06-D3(BJ)": 5.75, "rev-vdW-DF2": 4.7, "RPBE": 4.18}, "agreement": "The slab's 3 methods with dispersion span 1.05 eV, or 20% of r²SCAN+rVV10's value.", "zero_point_term_to_add_eV": {"r²SCAN+rVV10": -0.13}}, {"quantity": "reaction energy", "definition": "The energy of the products apart less that of the surface before the step. It's negative where the step releases energy. The surface after is the lowest of 4 relaxed forms.", "eV": {"r²SCAN+rVV10": 5.37, "HSE06-D3(BJ)": 5.75, "rev-vdW-DF2": 4.7, "RPBE": 4.18}, "agreement": "The slab's 3 methods with dispersion agree on the sign, and span 1.05 eV, or 20% of r²SCAN+rVV10's value. RPBE, without dispersion, has the same sign as r²SCAN+rVV10.", "zero_point_term_to_add_eV": {"r²SCAN+rVV10": -0.13}}, {"quantity": "reaction energy before anything leaves, for a move to another site", "definition": "The energy of the path's end less that of the surface before the step.", "eV": {"r²SCAN+rVV10": 2.62, "HSE06-D3(BJ)": 2.94, "rev-vdW-DF2": 2.4, "RPBE": 2.3}, "agreement": "The slab's 3 methods with dispersion agree on the sign, and span 0.54 eV, or 21% of r²SCAN+rVV10's value. RPBE, without dispersion, has the same sign as r²SCAN+rVV10.", "zero_point_term_to_add_eV": {"r²SCAN+rVV10": -0.06}}, {"quantity": "desorption energy of what leaves", "definition": "The energy of the products apart less that of the path's end. It includes the surface's relaxation afterwards, and no barrier to it was searched for.", "eV": {"r²SCAN+rVV10": 2.74, "HSE06-D3(BJ)": 2.81, "rev-vdW-DF2": 2.3, "RPBE": 1.87}, "agreement": "The slab's 3 methods with dispersion agree on the sign, and span 0.51 eV, or 19% of r²SCAN+rVV10's value. RPBE, without dispersion, has the same sign as r²SCAN+rVV10.", "zero_point_term_to_add_eV": {"r²SCAN+rVV10": -0.07}}], "notes": ["A separate search over sites and conformers found no product of this equation alone that lies more than 0.05 eV below this path's.", "HSE06-D3(BJ)'s values are less sure, since the program warned of the surface before the step, saddle 1, saddle 2, the path's end and the surface after the step (dispersion reference change)."], "states": {"about": "All of these are r²SCAN+rVV10's, unless a key names another method. An atom's number is its place in the cell, and a bonded neighbour is any atom within about 1.3 times the sum of the covalent radii, which at a saddle can be a mere contact. Energies count from the surface before the step, with any arriving gas far away. An imaginary wavenumber is from DFT's curvature along a direction that the optimiser's model gave, so its size is a lower limit. Bader's charges are left out where their basins were doubtful, and on a slab with covalent bonds between like atoms, where their signs can mislead. Löwdin's are on another scale, and are too positive by the electrons that their orbitals miss, as their mean shows. A slab's gap and edges are those of the whole thin slab at its k-points, surface states and underside included, so they aren't the material's own. Those points omit Γ, so they can overstate even the slab's gap, and serve only to compare states. Where a molecule has no bound empty level, its LUMO is a state of its box. The dipole is the whole cell's, and is positive where its positive end is on top.", "in_order": [{"state": "the surface before the step", "is": "a minimum", "energy_eV": 0.0, "lengths_Å": {"Si50–Cl74": 3.65, "Si53–Cl74": 2.07, "Si50–Si41": 2.36, "Si50–Si42": 2.36, "Si50–Si53": 2.42, "Si41–Si42": 3.79}, "bonded_neighbours_Å": {"Si41": "Si49 2.33, Si50 2.36, Si34 2.38, Si37 2.38", "Si42": "Si55 2.33, Si50 2.36, Si39 2.38, Si38 2.38", "Si50": "Cl73 2.07, Si41 2.36, Si42 2.36, Si53 2.42", "Si53": "Cl74 2.07, Si44 2.36, Si45 2.36, Si50 2.42", "Cl74": "Si53 2.07"}, "loewdin_charges_e": {"Si41": -0.01, "Si42": -0.01, "Si50": 0.38, "Si53": 0.36, "Cl74": -0.22, "mean of all atoms": 0.04}, "gap_eV": {"r²SCAN+rVV10": 0.61, "HSE06-D3(BJ)": 0.97}, "band_edges_from_the_vacuum_eV": {"r²SCAN+rVV10": {"highest_filled": -5.6, "lowest_empty": -4.99}, "HSE06-D3(BJ)": {"highest_filled": -5.79, "lowest_empty": -4.82}}, "dipole_e_Å": -0.39}, {"state": "the path's start", "is": "a minimum", "energy_eV": 0.0, "lengths_Å": {"Si50–Cl74": 3.66, "Si53–Cl74": 2.07, "Si50–Si41": 2.36, "Si50–Si42": 2.36, "Si50–Si53": 2.41, "Si41–Si42": 3.79}}, {"state": "saddle 1", "is": "a saddle", "energy_eV": 2.69, "lengths_Å": {"Si50–Cl74": 3.51, "Si53–Cl74": 2.09, "Si50–Si41": 3.12, "Si50–Si42": 4.52, "Si50–Si53": 2.46, "Si41–Si42": 3.13}, "angles_deg": {"Si53–Cl74–Si50": 44, "Si41–Si50–Cl74": 126, "Si42–Si50–Cl74": 94, "Si53–Si50–Cl74": 36}, "imaginary_wavenumber_per_cm": 132, "bonded_neighbours_Å": {"Si41": "Si49 2.29, Si37 2.34, Si34 2.37", "Si42": "Si55 2.37, Si39 2.39, Si38 2.40", "Si50": "Cl73 2.05, Si52 2.36, Si53 2.46, Si49 2.59", "Si53": "Cl74 2.09, Si44 2.32, Si45 2.42, Si50 2.46", "Cl74": "Si53 2.09"}, "loewdin_charges_e": {"Si41": 0.06, "Si42": -0.09, "Si50": 0.43, "Si53": 0.36, "Cl74": -0.22, "mean of all atoms": 0.04}, "gap_eV": {"r²SCAN+rVV10": 0.6, "HSE06-D3(BJ)": 0.87}, "dipole_e_Å": -0.26, "other_bonds_since_the_reactants": "Si49–Si50 and Si50–Si52 formed"}, {"state": "intermediate 1", "is": "a minimum", "energy_eV": 2.3, "lengths_Å": {"Si50–Cl74": 3.5, "Si53–Cl74": 2.1, "Si50–Si41": 3.72, "Si50–Si42": 5.02, "Si50–Si53": 2.53, "Si41–Si42": 2.75}, "other_bonds_since_the_reactants": "Si49–Si50 and Si50–Si52 formed"}, {"state": "saddle 2", "is": "a saddle", "energy_eV": 3.48, "lengths_Å": {"Si50–Cl74": 2.42, "Si53–Cl74": 2.33, "Si50–Si41": 4.02, "Si50–Si42": 5.46, "Si50–Si53": 3.0, "Si41–Si42": 2.68}, "angles_deg": {"Si53–Cl74–Si50": 78, "Si41–Si50–Cl74": 103, "Si42–Si50–Cl74": 77, "Si53–Si50–Cl74": 49}, "imaginary_wavenumber_per_cm": 127, "bonded_neighbours_Å": {"Si41": "Si37 2.36, Si34 2.39, Si49 2.42, Si42 2.68", "Si42": "Si38 2.40, Si39 2.40, Si55 2.42, Si41 2.68", "Si50": "Cl73 2.06, Cl74 2.42, Si52 2.28, Si49 2.40", "Si53": "Si44 2.32, Si45 2.40, Cl74 2.33", "Cl74": "Si53 2.33, Si50 2.42"}, "loewdin_charges_e": {"Si41": 0.05, "Si42": 0.04, "Si50": 0.57, "Si53": 0.1, "Cl74": -0.15, "mean of all atoms": 0.04}, "gap_eV": {"r²SCAN+rVV10": 0.66, "HSE06-D3(BJ)": 0.91}, "dipole_e_Å": -0.14, "other_bonds_since_the_reactants": "Si49–Si50 and Si50–Si52 formed"}, {"state": "the path's end", "is": "a minimum", "energy_eV": 2.62, "lengths_Å": {"Si50–Cl74": 2.05, "Si53–Cl74": 3.93, "Si50–Si41": 4.27, "Si50–Si42": 6.07, "Si50–Si53": 4.33, "Si41–Si42": 2.71}, "bonded_neighbours_Å": {"Si41": "Si37 2.36, Si34 2.38, Si49 2.45, Si42 2.71", "Si42": "Si55 2.41, Si38 2.42, Si39 2.43, Si41 2.71", "Si50": "Cl74 2.05, Cl73 2.05, Si52 2.32, Si49 2.32", "Si53": "Si45 2.30, Si44 2.34", "Cl74": "Si50 2.05"}, "loewdin_charges_e": {"Si41": 0.04, "Si42": 0.05, "Si50": 0.71, "Si53": 0.06, "Cl74": -0.2, "mean of all atoms": 0.04}, "gap_eV": {"r²SCAN+rVV10": 0.69, "HSE06-D3(BJ)": 0.91}, "dipole_e_Å": -0.2, "other_bonds_since_the_reactants": "Si49–Si50 and Si50–Si52 formed"}, {"state": "the surface after the step", "is": "a minimum", "lengths_Å": {"Si41–Si42": 2.71}, "bonded_neighbours_Å": {"Si41": "Si49 2.40, Si34 2.41, Si37 2.41, Si42 2.71", "Si42": "Si55 2.40, Si39 2.40, Si38 2.41, Si41 2.71", "Si53": "Si44 2.31, Si45 2.31"}, "loewdin_charges_e": {"Si41": 0.03, "Si42": 0.03, "Si53": 0.05, "mean of all atoms": 0.04}, "gap_eV": {"r²SCAN+rVV10": 0.57, "HSE06-D3(BJ)": 0.79}, "band_edges_from_the_vacuum_eV": {"r²SCAN+rVV10": {"highest_filled": -4.99, "lowest_empty": -4.42}, "HSE06-D3(BJ)": {"highest_filled": -5.1, "lowest_empty": -4.31}}, "dipole_e_Å": -0.09}, {"state": "the leaving gas", "is": "a molecule of SiCl₂", "lengths_Å": {"Si50–Cl74": 2.08}, "bonded_neighbours_Å": {"Si50": "Cl73 2.08, Cl74 2.08", "Cl74": "Si50 2.08"}, "loewdin_charges_e": {"Si50": 0.6, "Cl74": -0.2, "mean of all atoms": 0.06}, "homo_lumo_gap_eV": {"r²SCAN+rVV10": 3.3, "HSE06-D3(BJ)": 4.12}}]}, "structures": {"about": "Positions in Å of the reacting groups and the atoms that hold them, with the vacuum along +z. The minima and saddles are r²SCAN+rVV10's. The slab is periodic in its plane, so two bonded atoms may be printed a cell apart.", "the path's start": "Si34 2.70 8.16 12.49; Si37 5.48 5.43 12.22; Si38 8.16 8.11 12.22; Si39 5.43 10.89 12.49; Si41 4.17 6.74 13.71; Si42 6.85 9.42 13.71; Si44 6.68 4.11 13.75; Si45 9.48 6.91 13.75; Si49 3.43 4.68 14.50; Si50 5.99 7.60 14.93; Si52 5.03 3.15 15.20; Si53 7.70 5.89 14.91; Si55 8.91 10.16 14.50; Cl73 5.47 8.12 16.87; Cl74 8.19 5.40 16.86", "saddle 1": "Si34 2.70 8.20 12.46; Si37 5.56 5.50 12.11; Si38 8.09 8.13 12.31; Si39 5.44 10.83 12.50; Si41 4.34 6.88 13.55; Si42 6.50 9.13 13.80; Si44 6.78 4.04 13.46; Si45 9.33 6.87 13.85; Si49 3.44 4.98 14.45; Si50 5.50 5.31 15.99; Si52 5.07 3.28 14.86; Si53 7.75 5.46 15.02; Si55 8.61 10.01 14.42; Cl73 5.19 5.86 17.95; Cl74 8.85 4.40 16.45", "saddle 2": "Si34 2.73 8.18 12.48; Si37 5.51 5.53 12.14; Si38 8.11 8.04 12.28; Si39 5.41 10.80 12.46; Si41 4.54 7.09 13.60; Si42 6.42 9.00 13.69; Si44 6.82 4.13 13.51; Si45 9.36 6.76 13.86; Si49 3.71 5.25 14.94; Si50 5.30 4.50 16.58; Si52 5.07 3.22 14.70; Si53 7.39 5.89 14.92; Si55 8.54 9.90 14.43; Cl73 4.79 4.09 18.52; Cl74 7.67 4.82 16.97", "the path's end": "Si34 2.72 8.19 12.46; Si37 5.50 5.53 12.24; Si38 8.10 8.07 12.32; Si39 5.41 10.81 12.50; Si41 4.45 7.10 13.66; Si42 6.39 8.98 13.76; Si44 6.86 4.21 13.70; Si45 9.51 6.72 13.77; Si49 3.45 5.20 14.83; Si50 4.22 4.18 16.77; Si52 5.02 3.28 14.79; Si53 7.54 6.15 14.81; Si55 8.53 9.91 14.41; Cl73 2.91 3.07 17.89; Cl74 5.47 5.23 18.02"}, "run_times": ["search for the lowest product with the learned potential PET-MAD and D3(BJ), 2 runs (74 atoms): 132 to 231 s each on 16 vCPUs (AMD EPYC, Intel Xeon).", "r²SCAN+rVV10 relaxation, with the learned potential PET-MAD choosing the steps, 12 runs (71 to 74 atoms): 20 to 269 s each on 16 vCPUs (AMD EPYC, Intel Xeon).", "r²SCAN+rVV10 single point, with a search for lower electronic states, 17 runs (71 to 74 atoms): 49 to 226 s each on 16 vCPUs (AMD EPYC).", "r²SCAN+rVV10 relaxation of a molecule in the DFT code, with the learned potential PET-MAD choosing the steps, 2 runs (2 to 3 atoms): 10 to 13 s each on 8 vCPUs (AMD EPYC).", "r²SCAN+rVV10 single point of a molecule in the DFT code, with a search for lower electronic states, 2 runs (2 to 3 atoms): 13 to 20 s each on 8 vCPUs (AMD EPYC).", "relaxations with the learned potential PET-MAD and D3(BJ) (74 atoms): 174 s on 8 vCPUs (AMD EPYC).", "search for the step's paths with the learned potential PET-MAD and D3(BJ) (74 atoms): 2,149 s on 16 vCPUs (AMD EPYC).", "starts for a second search with the learned potential PET-MAD and D3(BJ) (74 atoms): 345 s on 8 vCPUs (AMD EPYC).", "searches for saddles and their ends with a learned potential, and not DFT (74 atoms): 124 s on one shared H100.", "r²SCAN+rVV10 search for saddles and their ends in the DFT code, with the learned potential PET-MAD choosing the steps (74 atoms): 420 s on 16 vCPUs (AMD EPYC).", "first guesses at the step's saddles with the learned potential PET-MAD and D3(BJ) (74 atoms): 175 s on 16 vCPUs (Intel Xeon).", "relaxations with a learned potential, and not DFT (71 atoms): 7 s on one shared H100.", "checks of the proposed structures with the learned potential PET-MAD and D3(BJ) (74 atoms): 36 s on 8 vCPUs (AMD EPYC).", "rev-vdW-DF2 single point of a molecule in the DFT code, with a search for lower electronic states (3 atoms): 12 s on 8 vCPUs (AMD EPYC).", "RPBE single point of a molecule in the DFT code, with a search for lower electronic states (3 atoms): 6 s on 8 vCPUs (AMD EPYC).", "HSE06-D3(BJ) single point of a molecule in the DFT code, with a search for lower electronic states (3 atoms): 11 s on 8 vCPUs (AMD EPYC).", "rev-vdW-DF2 single point, with a search for lower electronic states (74 atoms): 43 s on 16 vCPUs (AMD EPYC).", "RPBE single point, with a search for lower electronic states (74 atoms): 34 s on 16 vCPUs (AMD EPYC).", "HSE06-D3(BJ) single point, with a search for lower electronic states (74 atoms): 16 s on one H200.", "rev-vdW-DF2 single points on 4 structures in the DFT code, with a search for lower electronic states (74 atoms): 156 s on 16 vCPUs (AMD EPYC).", "RPBE single points on 4 structures in the DFT code, with a search for lower electronic states (74 atoms): 128 s on 16 vCPUs (AMD EPYC).", "HSE06-D3(BJ) single points on 4 structures in the DFT code, with a search for lower electronic states (74 atoms): 56 s on one H100.", "r²SCAN+rVV10 force constants by finite differences in the DFT code, 5 runs (71 to 74 atoms): 828 to 989 s each on 16 vCPUs (AMD EPYC 9755, Intel Xeon 6975P-C).", "r²SCAN+rVV10 force constants by finite differences in the DFT code (3 atoms): 34 s on 8 vCPUs (AMD EPYC)."]}